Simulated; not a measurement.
{"formula": "Li3GaN2", "space_group": "Ia-3", "property": "phonon spectrum", "method": {"name": "harmonic phonons by finite displacements in r²SCAN", "program": "The DFT code for the forces and phonopy 4.13 for the interpolation, with our own scripts for the force constants and sums", "known_error": "In our tests of r²SCAN on insulators without moments, the highest optical frequency at Γ, without any longitudinal shift, was typically 1.3% from the measured one (91 crystals) and the entropy at 298 K 1.2% (62), with nine in ten within about 6 and 4%, but one soft polar mode was 30% too low."}, "notes": ["The force constants are from frozen waves at 3 distinct wavevectors, on a superlattice that is at least 16 Å across.", "The LO–TO splitting is from Born charges and ε∞ found by perturbation theory with r²SCAN.", "The optical frequencies at Γ are without the shift of the longitudinal modes.", "The sums over the modes are given whether or not the crystal survives to each temperature, and leave out anharmonicity and thermal expansion.", "An instability between the calculated wavevectors could be missed, as could a weak one to a uniform strain.", "The Debye temperature is that of a Debye spectrum with the same mean frequency, and can lie far from the usual one, which rests on the sound waves.", "The dispersion's lines are in the reciprocal axes of the conventional cell, and run from Γ up to the wave that doubles the primitive cell. A point with * is interpolated, which is least sure for the lowest branches, and can make a real mode imaginary. At ζ = 0 the longitudinal modes have their shift for that direction. Only the lowest and the highest modes are listed, and … stands for the rest.", "The remaining notes are on the crystal's structure and ground state.", "The gap in r²SCAN is typically 20 to 30% too narrow, by our tests."], "structure": {"cell": {"a": 9.559}, "sites": [["Li", "48e", 0.1147, 0.1464, 0.3776], ["Ga", "16c", 0.118, 0.118, 0.118], ["N", "8a", 0, 0, 0], ["N", "24d", 0.2274, 0, 0.25]], "relaxed_in": "r²SCAN", "starting_structure": "a measured one from the Crystallography Open Database"}, "values": {"has_imaginary_modes": false, "highest_frequency_cm-1": 765, "optical_frequencies_at_gamma_cm-1": [149, 158, 158, 158, 159, 159, 159, 170, 170, 170, 188, 188, 189, 189, 192, 192, 192, 200, 202, 202, 202, 293, 293, 293, 293, 298, 298, 298, 299, 299, 299, 305, 305, 317, 317, 317, 325, 327, 327, 327, 338, 338, 342, 342, 342, 349, 349, 349, 364, 364, 377, 377, 377, 379, 379, 379, 397, 397, 397, 400, 400, 400, 406, 406, 406, 421, 439, 439, 439, 446, 447, 447, 447, 462, 462, 464, 464, 464, 464, 464, 464, 475, 475, 482, 482, 482, 492, 492, 492, 503, 503, 503, 503, 515, 515, 516, 516, 516, 521, 532, 532, 532, 542, 542, 542, 544, 544, 552, 552, 552, 564, 564, 564, 568, 568, 568, 584, 584, 584, 595, 595, 606, 606, 606, 613, 613, 613, 615, 615, 615, 618, 635, 653, 653, 691, 691, 691, 729, 729, 729, 760], "highest_longitudinal_frequency_at_gamma_cm-1": 765, "frequencies_at_zone_boundary_cm-1": {"N": [109, 109, 126, 126, 153, 153, 158, 158, 159, 159, 171, 171, 186, 186, 193, 193, 197, 197, 203, 203, 211, 211, 213, 213, 273, 273, 276, 276, 285, 285, 291, 291, 295, 295, 304, 304, 310, 310, 313, 313, 323, 323, 328, 328, 332, 332, 338, 338, 358, 358, 360, 360, 366, 366, 374, 374, 383, 383, 389, 389, 393, 393, 398, 398, 404, 404, 410, 410, 436, 436, 444, 444, 446, 446, 458, 458, 467, 467, 468, 468, 475, 475, 476, 476, 484, 484, 488, 488, 494, 494, 496, 496, 497, 497, 501, 501, 511, 511, 517, 517, 521, 521, 527, 527, 540, 540, 546, 546, 551, 551, 554, 554, 564, 564, 568, 568, 577, 577, 581, 581, 586, 586, 594, 594, 603, 603, 611, 611, 615, 615, 620, 620, 624, 624, 629, 629, 679, 679, 693, 693, 742, 742, 759, 759], "H": [117, 134, 134, 135, 135, 137, 137, 137, 152, 152, 152, 162, 162, 162, 175, 188, 188, 188, 194, 194, 194, 204, 204, 204, 263, 263, 283, 283, 283, 302, 302, 302, 307, 307, 307, 323, 323, 323, 333, 333, 333, 333, 333, 339, 339, 339, 346, 358, 358, 358, 362, 366, 366, 366, 375, 375, 390, 390, 390, 390, 390, 391, 395, 395, 406, 406, 406, 412, 442, 442, 442, 446, 446, 446, 449, 449, 451, 451, 463, 463, 463, 471, 471, 471, 472, 479, 490, 490, 490, 500, 500, 500, 503, 503, 503, 506, 506, 506, 509, 509, 509, 526, 526, 529, 532, 532, 532, 557, 557, 563, 570, 570, 570, 571, 571, 571, 578, 578, 580, 580, 587, 587, 587, 598, 598, 598, 608, 608, 608, 615, 615, 615, 625, 625, 625, 635, 644, 705, 705, 705, 709, 763, 763, 763]}, "dispersion_cm-1": {"(ζ, 0, 0)": {"ζ = 0": [0, 0, 0, 149, 158, 158, 158, 159, 159, 159, 170, 170, 171, 188, 188, 189, 189, 192, 192, 192, 200, 202, 202, 202, 293, 293, 293, 293, 298, 298, 299, 299, 299, 303, "…", 683, 691, 691, 691, 729, 729, 760, 765], "ζ = 1/2*": [76, 77, 135, 142, 149, 149, 153, 156, 156, 159, 164, 172, 176, 186, 186, 189, "…", 700, 725, 749, 761, 764], "ζ = 1": [117, 134, 134, 135, 135, 137, 137, 137, 152, 152, 152, 162, 162, 162, 175, 188, 188, 188, 194, 194, 194, 204, 204, 204, 263, 263, 283, 283, 283, 302, 302, 302, 307, 307, 307, 323, 323, 323, "…", 635, 644, 705, 705, 705, 709, 763, 763, 763]}, "(ζ, ζ, 0)": {"ζ = 0": [0, 0, 0, 149, 158, 158, 158, 159, 159, 159, 170, 170, 171, 188, 188, 189, 189, 192, 192, 192, 200, 202, 202, 202, 293, 293, 293, 293, 298, 298, 299, 299, 299, 303, "…", 683, 691, 691, 691, 729, 729, 760, 765], "ζ = 1/4*": [56, 69, 96, 146, 152, 153, 157, 158, 160, 162, 167, 176, 178, 189, 191, "…", 692, 735, 736, 760, 763], "ζ = 1/2": [109, 109, 126, 126, 153, 153, 158, 158, 159, 159, 171, 171, 186, 186, 193, 193, 197, 197, 203, 203, 211, 211, 213, 213, 273, 273, 276, 276, 285, 285, "…", 629, 629, 679, 679, 693, 693, 742, 742, 759, 759]}, "(ζ, ζ, ζ)": {"ζ = 0": [0, 0, 0, 149, 158, 158, 158, 159, 159, 159, 170, 170, 171, 188, 188, 189, 189, 192, 192, 192, 200, 202, 202, 202, 293, 293, 293, 293, 298, 298, 299, 299, 299, 303, "…", 683, 691, 691, 691, 729, 729, 760, 765], "ζ = 1/2*": [137, 137, 137, 137, 138, 138, 138, 138, 175, 175, 175, 175, 197, 197, 197, 197, 206, 206, 206, 206, 215, 215, 215, 215, 272, 272, 272, 272, 279, 279, 279, 279, 303, 303, 303, 303, 307, 307, 307, 307, 316, 316, 316, 316, 330, 330, 330, 330, 360, 360, 360, 360, 361, 361, 361, 361, 393, 393, 393, 393, "…", 609, 609, 609, 609, 623, 623, 623, 623, 623, 623, 623, 623, 684, 684, 684, 684, 751, 751, 751, 751], "ζ = 1": [117, 134, 134, 135, 135, 137, 137, 137, 152, 152, 152, 162, 162, 162, 175, 188, 188, 188, 194, 194, 194, 204, 204, 204, 263, 263, 283, 283, 283, 302, 302, 302, 307, 307, 307, 323, 323, 323, "…", 635, 644, 705, 705, 705, 709, 763, 763, 763]}}, "density_of_states": {"bin_width_cm-1": 40, "percent_of_modes": [0, 0, 1, 5, 7, 4, 2, 9, 8, 9, 5, 10, 11, 8, 9, 8, 1, 2, 2, 1]}, "mean_frequency_cm-1": 424, "mean_frequency_by_element_cm-1": {"Li": 453, "Ga": 228, "N": 478}, "debye_temperature_of_the_mean_frequency_K": 813, "widest_gap_cm-1": 47, "branch_groups": [{"branches": 24, "range_cm-1": [0, 216], "kinetic_energy_percent": {"Ga": 78, "Li": 13}}, {"branches": 120, "range_cm-1": [263, 765], "kinetic_energy_percent": {"Li": 57, "N": 38}}], "zero_point_energy_meV_per_atom": 78.8, "vibrational_free_energy_meV_per_atom": {"50 K": 79, "100 K": 78, "200 K": 74, "298 K": 63, "600 K": -4, "1000 K": -147}, "vibrational_entropy_J_per_K_mol_atoms": {"50 K": 0.3, "100 K": 1.9, "200 K": 7.6, "298 K": 13.6, "600 K": 28.0, "1000 K": 40.0}, "isochoric_heat_capacity_J_per_K_mol_atoms": {"50 K": 0.9, "100 K": 4.4, "200 K": 12.6, "298 K": 17.6, "600 K": 22.7, "1000 K": 24.1}, "isochoric_specific_heat_at_298_K_J_per_g_K": 0.89, "mean_on_site_force_constant_N_per_m": {"Li": 90, "Ga": 276, "N": 207}, "rms_displacement_along_one_axis_at_298_K_Å": {"Li": 0.096, "Ga": 0.061, "N": 0.069}, "rms_displacement_along_one_axis_at_0_K_Å": {"Li": 0.077, "Ga": 0.036, "N": 0.054}}, "ground_state": {"method": "r²SCAN", "program": "dft", "energy_above_hull_meV_per_atom": 0, "magnetic_order": "none"}, "notes_on_the_results": {"notes": ["The zone's boundary is listed only where a wave doubles the cell. The softest mode there has 68% of its kinetic energy on Ga, 16% on N and 16% on Li, and moves the atoms mostly across the wavevector."]}, "run_times": {"this_property": ["r²SCAN single point (48 atoms, 32 k-points): 17 s on 4 vCPUs (AMD EPYC).", "r²SCAN single point, 57 runs: from 13 s (48 atoms, 32 k-points) to 36 s (96 atoms, 16 k-points) on 16 vCPUs (AMD EPYC), summing to 22 min.", "r²SCAN DFPT permittivity and Born charges with their ground state (48 atoms, 3×3×3 k-mesh, further k-points of its own for the field's response): 24 s on 16 vCPUs (AMD EPYC).", "phonopy, phonon spectrum and thermal properties from given force constants (48 atoms): 11 s on 4 vCPUs (AMD EPYC).", "phonopy, phonon density of states from given force constants (48 atoms): 5 s on 4 vCPUs (AMD EPYC).", "phonopy, phonon dispersion from given force constants (48 atoms): 3 s on 4 vCPUs (AMD EPYC).", "Together these used 6.0 vCPU-hours."]}}